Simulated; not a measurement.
{"formula": "Y4RuPd", "space_group": "C2/c", "property": "plasma frequency and Fermi velocity", "method": {"name": "r²SCAN", "program": "The DFT code and BoltzTraP2 26.3.1", "known_error": "In our tests on 28 metals, its plasma frequencies missed the measured ones by 13% in the median and were mostly too high, most of all in the magnets Fe and FeSn, at 1.7 and 2.6 times the measured."}, "notes": ["BoltzTraP2 interpolated the bands from 3938 irreducible k-points. The sums over the Fermi surface are at 300 K, without spin–orbit coupling. The plasma frequency is Drude's, unscreened. All electrons are taken to have one mean free path λ, which isn't calculated. Correlations that make electrons heavier are left out.", "These are the figures of the magnetic order that is given, and can change much with that order."], "caution": "The crystal's structure or ground state is in some doubt; see the notes after the results.", "structure": {"cell": {"a": 8.307, "b": 12.066, "c": 6.33, "beta": 103.98}, "sites": [["Y", "8f", 0.0977, 0.1741, 0.0315], ["Y", "8f", 0.1945, 0.4247, 0.4376], ["Ru", "4e", 0, 0.0016, 0.25], ["Pd", "4e", 0, 0.6275, 0.25]], "relaxed_in": "r²SCAN", "starting_structure": "a calculated one from the Alexandria database"}, "values": {"plasma_frequency_eV": 2.06, "rms_fermi_velocity_1e5_m_per_s": 2.34, "resistivity_times_mean_free_path_1e-16_ohm_m2": 29.3, "lowest_plasma_frequency_eV": 1.86, "highest_plasma_frequency_eV": 2.16, "resistivity_times_mean_free_path_along_best_axis_1e-16_ohm_m2": 27.1, "resistivity_times_mean_free_path_along_worst_axis_1e-16_ohm_m2": 34.4, "spin_polarisation_of_current_percent": -1}, "ground_state": {"method": "r²SCAN", "program": "dft", "energy_above_hull_meV_per_atom": 31, "magnetic_order": "ferromagnetic", "kind_of_order_is_decided_in_this_method": false}, "notes_on_the_results": {"notes": ["The plasma frequency is 2.16 eV at 19° from the normal to the ab plane, 2.14 along b and 1.86 at 19° from a, with a root mean square of 2.06.", "The resistivity times λ is 27.1 × 10⁻¹⁶ Ω m² at 24° from the normal to the ab plane, 27.5 along b and 34.4 at 8° from [10−1], with a harmonic mean of 29.3.", "The mean plasma frequency is 1.45 eV for the majority spin and 1.47 eV for the minority spin, which add in squares. In these sums the two spins have 0.40 and 0.36 states per eV and atom, with root-mean-square velocities of 2.26 and 2.43 × 10⁵ m/s. With one relaxation time, the current's spin polarisation is 1%, in favour of the minority spin.", "The remaining notes are on the crystal's structure and ground state.", "The magnetic order is undecided, since the lowest states are too close to rank with confidence. DFT often gives a metal weak moments that the real one lacks, so this one's may not be real."]}, "run_times": {"this_property": ["r²SCAN single point with band energies, 18 runs (12 atoms, 288 k-points, spin-polarised): from 39 s (bands at 300 k-points) to 3.0 min (bands at 563 k-points) on 16 vCPUs, summing to 30 min.", "BoltzTraP2, band interpolation and Boltzmann transport, 4 runs (12 atoms, 16 bands): from 4 s (84 irreducible k-points) to 16 s (1,438 irreducible k-points) on 4 vCPUs (AMD EPYC), summing to 32 s.", "BoltzTraP2, band interpolation and Boltzmann transport (12 atoms, 16 bands, 3,938 irreducible k-points): 44 s on 32 vCPUs (AMD EPYC).", "Together these used 8.6 vCPU-hours."]}}